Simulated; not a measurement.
{"formula": "LiSr2CuAs2", "space_group": "P-6m2", "property": "relaxed structure and formation energy", "method": {"name": "r²SCAN", "program": "dft", "known_error": "On compounds other than oxides and halides in our tests, it missed measured formation enthalpies by 0.06 eV per atom and volumes by 1.6% on average. Its competing phases and elements may have used any of our builds. Put on one zero, their energies agreed within 0.13 meV per atom in nine of ten, but about one magnetic run in fifty ended in another state."}, "notes": ["A learned potential took the relaxation's first steps, and DFT finished it. No distortion of lower symmetry was looked for, except any that an order of spins or orbitals brings, so the crystal may be unstable against one.", "The hull is built from a list of measured and predicted phases of these elements, in the same method. Most of those were relaxed by a learned potential and then loosely by DFT, which in a few left the potential's cell as it was.", "In our tests the cohesive energies of 22 transition metals missed by 0.4 eV per atom on average, and a compound carries its elements' errors in proportion.", "A label such as As1 counts that element's sites, in the structure's order.", "Our list of phases has no other structure of this formula, so none was compared."], "structure": {"cell": {"a": 4.347, "c": 8.392}, "sites": [["Li", "1a", 0, 0, 0], ["Sr", "2h", "1/3", "2/3", 0.2503], ["Cu", "1f", "2/3", "1/3", 0.5], ["As", "1b", 0, 0, 0.5], ["As", "1e", "2/3", "1/3", 0]], "relaxed_in": "r²SCAN", "before_relaxation": {"source": "a calculated one from the Open Quantum Materials Database", "space_group": "P-6m2", "cell": {"a": 4.37, "c": 8.36}, "sites": [["Li", "1a", 0, 0, 0], ["Sr", "2h", "1/3", "2/3", 0.25], ["Cu", "1f", "2/3", "1/3", 0.5], ["As", "1b", 0, 0, 0.5], ["As", "1e", "2/3", "1/3", 0]]}}, "values": {"formation_energy_eV_per_atom": -1.062, "energy_above_hull_meV_per_atom": 15, "cohesive_energy_eV_per_atom": 3.53, "band_gap_eV": 0.86, "gap_is_direct": true, "least_direct_gap_eV": 0.86, "density_g_per_cm3": 4.78, "volume_Å3_per_atom": 22.89, "magnetic_order": "none", "dimensions_of_bonding": 3, "is_polar": false, "nearest_neighbours_Å": {"Cu–As": 2.51, "Li–As": 2.51, "Sr–Cu": 3.27}, "neighbours": {"Li": "3 As at 2.51 Å and 6 Sr at 3.27 Å [LiAs₃ trigonal plane]", "Sr": "3 Cu at 3.27 Å, 6 As at 3.27 Å and 3 Li at 3.27 Å [SrAs₆ octahedron, angles 83 to 97°]", "Cu": "3 As at 2.51 Å and 6 Sr at 3.27 Å [CuAs₃ trigonal plane]", "As1": "3 Cu at 2.51 Å and 6 Sr at 3.27 Å", "As2": "3 Li at 2.51 Å and 6 Sr at 3.27 Å"}, "lowest_mixture_of_other_formulas": [{"formula": "SrCuAs", "space_group": "P6_3/mmc", "share_of_atoms": 0.5, "formation_energy_eV_per_atom": -0.944, "structure_is_from": "the Materials Project"}, {"formula": "LiSrAs", "space_group": "P6_3/mmc", "share_of_atoms": 0.5, "formation_energy_eV_per_atom": -1.21, "structure_is_by_analogy": true}], "energy_above_that_mixture_meV_per_atom": 15}, "notes_on_the_results": {"notes": ["Through its 3 As, Li shares edges with 6 Sr, and corners with 6 Li (Li–As–Li 120°) and 6 Sr. Through its 6 As, Sr shares faces with 2 Sr, edges with 3 Li, 6 Sr and 3 Cu, and corners with 3 Li, 12 Sr (Sr–As–Sr 135°) and 3 Cu. Through its 3 As, Cu shares edges with 6 Sr, and corners with 6 Sr and 6 Cu (Cu–As–Cu 120°).", "The formation energy is relative to bcc Li, fcc Sr (ferromagnetic in r²SCAN, unlike the real metal; the moments lower that metal by about 8 meV per Sr atom), fcc Cu and black As (not its usual form).", "The LiSrAs in the mixture lies 3 meV per atom below a measured form, which is in space group Pnma (COD 4335613).", "No moments survive from a start with parallel spins.", "The band gap is direct, at Γ.", "At its size, the gap in r²SCAN is typically 20 to 40% too narrow, by our tests, and can be under half the real one."]}, "run_times": {"relaxation_and_ground_state": ["The learned potential PET-MAD, first guess at the structure, which DFT may not use (6 atoms): 13 s on 4 vCPUs (Intel Xeon).", "r²SCAN single point, 3 runs (6 atoms): from 8 s (81 k-points, spin-polarised) to 8 s (405 k-points) on 4 vCPUs, summing to 24 s.", "r²SCAN relaxation (6 atoms, 196 k-points, 4 steps): 7 s on 4 vCPUs (AMD EPYC).", "r²SCAN single point with band energies, 2 runs (6 atoms, 196 k-points): 8 s (bands at 90 k-points) and 9 s (bands at 9 k-points) on 4 vCPUs.", "Together these used 4.1 vCPU-minutes."]}}